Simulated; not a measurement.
{"formula": "TaGa3", "space_group": "I4/mmm", "property": "relaxed structure and formation energy", "method": {"name": "r²SCAN", "program": "dft", "known_error": "On alloys and other crystals with few anions or none in our tests, it missed measured formation enthalpies by 0.05 eV per atom and volumes by 1.5% on average."}, "notes": ["A learned potential took the relaxation's first steps, and DFT finished it. No distortion of lower symmetry was looked for, except any that an order of spins or orbitals brings, so the crystal may be unstable against one.", "The values with spin–orbit coupling rest on a further run, with no atom moved. All the others leave it out.", "The hull is built from a list of measured and predicted phases of these elements, in the same method. Most of those were relaxed by a learned potential and then loosely by DFT, which in a few left the potential's cell as it was.", "In our tests the cohesive energies of 22 transition metals missed by 0.4 eV per atom on average, and a compound carries its elements' errors in proportion.", "The states at the Fermi level are averaged over about 0.1 eV.", "A label such as Ga1 counts that element's sites, in the structure's order.", "The formation energy is relative to bcc Ta and α-Ga.", "Our list of phases has no other structure of this formula, so none was compared."], "structure": {"cell": {"a": 3.789, "c": 8.668}, "sites": [["Ta", "2a", 0, 0, 0], ["Ga", "2b", 0, 0, 0.5], ["Ga", "4d", 0, 0.5, 0.25]], "relaxed_in": "r²SCAN", "before_relaxation": {"source": "a calculated one from the Materials Project", "space_group": "I4/mmm", "cell": {"a": 3.79, "c": 8.664}, "sites": [["Ta", "2a", 0, 0, 0], ["Ga", "2b", 0, 0, 0.5], ["Ga", "4d", 0, 0.5, 0.25]]}}, "values": {"formation_energy_eV_per_atom": -0.203, "energy_above_hull_meV_per_atom": 5, "cohesive_energy_eV_per_atom": 4.32, "band_gap_eV": 0.0, "states_at_fermi_level_per_eV_per_atom": 0.16, "unenhanced_sommerfeld_coefficient_mJ_per_K2_per_mol_of_atoms": 0.38, "density_g_per_cm3": 10.41, "volume_Å3_per_atom": 15.55, "magnetic_order": "none", "formation_energy_with_spin_orbit_eV_per_atom": -0.199, "band_gap_with_spin_orbit_eV": 0.0, "states_at_fermi_level_with_spin_orbit_per_eV_per_atom": 0.15, "dimensions_of_bonding": 3, "is_polar": false, "nearest_neighbours_Å": {"Ga–Ga": 2.68, "Ta–Ga": 2.68}, "neighbours": {"Ta": "12 Ga (4 at 2.68 and 8 at 2.88 Å) [cuboctahedron]", "Ga1": "4 Ta at 2.68 Å and 8 Ga at 2.88 Å [cuboctahedron]", "Ga2": "8 Ga (4 at 2.68 and 4 at 2.88 Å) and 4 Ta at 2.88 Å [cuboctahedron]"}, "shortest_distances_of_other_pairs_Å": {"Ta–Ta": 3.79}, "lowest_mixture_of_other_formulas": [{"formula": "Ta5Ga13", "space_group": "Cmmm", "share_of_atoms": 0.9, "formation_energy_eV_per_atom": -0.232, "structure_is_by_analogy": true}, {"formula": "Ga", "share_of_atoms": 0.1}], "energy_above_that_mixture_meV_per_atom": 5}, "measured": ["Measured: volume 16.05 Å³/atom (diffraction)."], "notes_on_the_results": {"notes": ["The relaxed crystal is itself among the listed phases, one from the Materials Project, and the Materials Project or the COD lists a sample in its space group.", "No moments survive from a start with parallel spins.", "Its electrons could fill whole bands, but these overlap the next by at least 0.73 eV."]}, "run_times": {"relaxation_and_ground_state": ["The learned potential PET-MAD, first guess at the structure, which DFT may not use (4 atoms): 10 s on 4 vCPUs (AMD EPYC).", "r²SCAN single point, 3 runs (4 atoms): from 2 s (512 k-points, light settings) to 9 s (512 k-points, spin-polarised, light settings) on 4 vCPUs, summing to 16 s.", "r²SCAN relaxation (4 atoms, 600 k-points, 5 steps): 23 s on 4 vCPUs (Intel Xeon 6975P-C).", "r²SCAN relaxation (4 atoms, 3,888 k-points, 4 steps): 17 s on 16 vCPUs (AMD EPYC).", "r²SCAN single point with band energies, 4 runs (4 atoms, 864 k-points): from 5 s (bands at 11 k-points) to 19 s (bands at 301 k-points) on 4 vCPUs, summing to 48 s.", "r²SCAN single point with density of states (4 atoms, 2,025 k-points): 16 s on 4 vCPUs (Intel Xeon Platinum 8488C).", "r²SCAN+SOC single point with density of states (4 atoms, 2,025 k-points): 18 s on 16 vCPUs (AMD EPYC).", "Together these used 17 vCPU-minutes."]}}